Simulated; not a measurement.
{"formula": "Ba2Mg3Pd2", "space_group": "C2/m", "property": "plasma frequency and Fermi velocity", "method": {"name": "r²SCAN", "program": "The DFT code and BoltzTraP2 26.3.1", "known_error": "In our tests on 28 metals, its plasma frequencies missed the measured ones by 13% in the median and were mostly too high, most of all in the magnets Fe and FeSn, at 1.7 and 2.6 times the measured."}, "notes": ["BoltzTraP2 interpolated the bands from 2220 irreducible k-points. The sums over the Fermi surface are at 300 K, without spin–orbit coupling. The plasma frequency is Drude's, unscreened. All electrons are taken to have one mean free path λ, which isn't calculated. Correlations that make electrons heavier are left out."], "structure": {"cell": {"a": 11.862, "b": 4.416, "c": 8.251, "beta": 117.53}, "sites": [["Ba", "4i", 0.3632, 0, 0.231], ["Mg", "2a", 0, 0, 0], ["Mg", "4i", 0.1531, 0, 0.4265], ["Pd", "4i", 0.3692, 0, 0.7885]], "relaxed_in": "r²SCAN", "starting_structure": "a calculated one from the Alexandria database"}, "values": {"plasma_frequency_eV": 3.23, "rms_fermi_velocity_1e5_m_per_s": 4.58, "resistivity_times_mean_free_path_1e-16_ohm_m2": 23.4, "lowest_plasma_frequency_eV": 2.8, "highest_plasma_frequency_eV": 3.6, "resistivity_times_mean_free_path_along_best_axis_1e-16_ohm_m2": 21.0, "resistivity_times_mean_free_path_along_worst_axis_1e-16_ohm_m2": 27.2}, "ground_state": {"method": "r²SCAN", "program": "dft", "energy_above_hull_meV_per_atom": 25, "magnetic_order": "none"}, "notes_on_the_results": {"notes": ["The plasma frequency is 3.60 eV along b, 3.23 at 16° from [101] and 2.80 at 7° from [10−1], with a root mean square of 3.23. On their own k-mesh, these sums have 0.52 states per eV and atom at the Fermi level.", "The resistivity times λ is 21.0 × 10⁻¹⁶ Ω m² along b, 22.8 at 7° from [101] and 27.2 at 16° from [10−1], with a harmonic mean of 23.4."]}, "run_times": {"this_property": ["r²SCAN single point with band energies, 8 runs (7 atoms, 240 k-points): from 9 s (bands at 124 k-points) to 20 s (bands at 1,110 k-points) on 16 vCPUs (AMD EPYC), summing to 2.1 min.", "BoltzTraP2, band interpolation and Boltzmann transport, 4 runs (7 atoms, 5 bands): from 3 s (124 irreducible k-points) to 22 s (2,220 irreducible k-points) on 4 vCPUs (Intel Xeon), summing to 36 s.", "Together these used 37 vCPU-minutes."]}}